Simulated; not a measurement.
{"formula": "Cu2AgAl2", "space_group": "P4/mbm", "property": "relaxed structure and formation energy", "method": {"name": "r²SCAN", "program": "dft", "known_error": "On alloys and other crystals with few anions or none in our tests, it missed measured formation enthalpies by 0.05 eV per atom and volumes by 1.5% on average. Its competing phases and elements may have used any of our builds. Put on one zero, their energies agreed within 0.13 meV per atom in nine of ten, but about one magnetic run in fifty ended in another state."}, "notes": ["A learned potential took the relaxation's first steps, and DFT finished it. No distortion of lower symmetry was looked for, except any that an order of spins or orbitals brings, so the crystal may be unstable against one.", "The hull is built from a list of measured and predicted phases of these elements, in the same method. Most of those were relaxed by a learned potential and then loosely by DFT, which in a few left the potential's cell as it was.", "In our tests the cohesive energies of 22 transition metals missed by 0.4 eV per atom on average, and a compound carries its elements' errors in proportion.", "The states at the Fermi level are averaged over about 0.1 eV.", "The formation energy is relative to fcc Cu, fcc Ag and fcc Al.", "Our list of phases has no other structure of this formula, so none was compared."], "caution": "Some of these results are doubtful; see the notes after them.", "values": {"formation_energy_eV_per_atom": -0.093, "energy_above_hull_meV_per_atom": 100, "cohesive_energy_eV_per_atom": 3.66, "band_gap_eV": 0.0, "states_at_fermi_level_per_eV_per_atom": 0.22, "unenhanced_sommerfeld_coefficient_mJ_per_K2_per_mol_of_atoms": 0.51, "density_g_per_cm3": 6.77, "volume_Å3_per_atom": 14.17, "magnetic_order": "none", "dimensions_of_bonding": 3, "is_polar": false, "nearest_neighbours_Å": {"Cu–Al": 2.49, "Ag–Ag": 2.74}, "neighbours": {"Cu": "6 Al (2 at 2.49 and 4 at 2.56 Å), 3 Cu (1 at 2.51 and 2 at 2.74 Å) and 2 Ag at 2.85 Å", "Ag": "2 Ag at 2.74 Å, 4 Cu at 2.85 Å and 8 Al at 2.99 Å", "Al": "6 Cu (2 at 2.49 and 4 at 2.56 Å), 2 Al at 2.74 Å and 4 Ag at 2.99 Å"}, "lowest_mixture_of_other_formulas": [{"formula": "CuAl", "space_group": "C2/m", "share_of_atoms": 0.62, "formation_energy_eV_per_atom": -0.238, "structure_is_from": "the Materials Project"}, {"formula": "Ag4Al", "space_group": "P2_13", "share_of_atoms": 0.25, "formation_energy_eV_per_atom": -0.062, "structure_is_by_analogy": true}, {"formula": "Cu9Al4", "space_group": "P-43m", "share_of_atoms": 0.13, "formation_energy_eV_per_atom": -0.23, "structure_is_from": "the Materials Project"}], "energy_above_that_mixture_meV_per_atom": 100}, "structure": {"cell": {"a": 7.188, "c": 2.744}, "sites": [["Cu", "4g", 0.1233, 0.6233, 0], ["Ag", "2a", 0, 0, 0], ["Al", "4h", 0.3273, 0.8273, 0.5]], "relaxed_in": "r²SCAN", "before_relaxation": {"source": "a calculated one from the Alexandria database", "space_group": "P4/mbm", "cell": {"a": 7.307, "c": 2.747}, "sites": [["Cu", "4g", 0.1226, 0.6226, 0], ["Ag", "2a", 0, 0, 0], ["Al", "4h", 0.3261, 0.8261, 0.5]]}}, "notes_on_the_results": {"notes": ["In a separate calculation of its elastic constants at 0 K, a strain lowered the structure's energy, so it came out mechanically unstable. These values are for it undistorted.", "No lower state came from starting with parallel spins."]}, "run_times": {"relaxation_and_ground_state": ["The learned potential PET-MAD, first guess at the structure, which DFT may not use (10 atoms): 10 s on 4 vCPUs (AMD EPYC).", "r²SCAN single point, 5 runs (10 atoms): from 6 s (224 k-points, light settings) to 17 s (224 k-points, spin-polarised, light settings) on 4 vCPUs, summing to 55 s.", "r²SCAN relaxation (10 atoms, 256 k-points, 8 steps): 22 s on 4 vCPUs (Intel Xeon).", "r²SCAN relaxation (10 atoms, 600 k-points, 5 steps): 12 s on 16 vCPUs (Intel Xeon).", "r²SCAN single point with band energies (10 atoms, 350 k-points, bands at 178 k-points): 12 s on 16 vCPUs (Intel Xeon).", "Together these used 12 vCPU-minutes."]}}